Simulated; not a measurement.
{"formula": "SrFeN2", "space_group": "P-1", "property": "band gap", "method": {"name": "HSE06, without phonons or spin–orbit coupling", "program": "dft", "known_error": "In our tests on 44 magnetic insulators of 3d metals, HSE06 missed the measured gap, mostly an edge of absorption, by 0.7 eV on average, and was usually too wide."}, "notes": ["Whether the gap is direct is judged in the zone of the magnetic cell, which is twice as large as the crystal's primitive cell and folds its bands.", "HSE06 can open a false gap in a magnetic chalcogenide, pnictide or intermetallic compound of V, Cr, Fe, Co or Ni that is really a metal, or make a real gap far too wide: in one of our tests three times the measured one.", "The remaining notes are on the crystal's structure and ground state.", "r²SCAN can choose the wrong magnetic order, or give one to a crystal that really has none."], "structure": {"cell": {"a": 5.58, "b": 6.157, "c": 7.305, "alpha": 91.65, "beta": 90.92, "gamma": 113.63}, "sites": [["Sr", "2i", 0.1738, 0.3403, 0.4412], ["Sr", "2i", 0.3236, 0.6635, 0.9222], ["Fe", "2i", 0.0629, 0.1278, 0.8668], ["Fe", "2i", 0.4394, 0.8879, 0.3557], ["N", "2i", 0.0867, 0.1961, 0.1051], ["N", "2i", 0.096, 0.7209, 0.2527], ["N", "2i", 0.3739, 0.2508, 0.7774], ["N", "2i", 0.4093, 0.7813, 0.5951]], "relaxed_in": "r²SCAN", "starting_structure": "a calculated one, made by putting other elements into a structure from the Materials Project or the Crystallography Open Database and relaxing it with the learned potential PET-OMat"}, "values": {"band_gap_eV": 1.02, "gap_type": "indirect", "least_direct_gap_eV": 1.1}, "ground_state": {"method": "r²SCAN", "program": "dft", "energy_above_hull_meV_per_atom": 36, "band_gap_eV": 0.35, "magnetic_order": "antiferromagnetic"}, "notes_on_the_results": {"notes": ["The remaining notes are on the crystal's structure and ground state.", "The crystal's relaxation began in space group Cmce with 16 atoms in the primitive cell, and didn't keep that symmetry."]}, "run_times": {"this_property": ["HSE06 single point with band energies (32 atoms, 24 k-points, bands at 7 k-points, spin-polarised): 87 s on 32 vCPUs (AMD EPYC)."]}}